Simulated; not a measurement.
{"property": "capture of carriers at a defect's level", "host": "crystalline InGaZnO₄, with Ga and Zn ordered in rows", "formula": "InGaZnO4", "space_group": "P2/m", "defect": "an interstitial N", "symbol": "N_i", "level": "(+5/+4)", "series": ["Capture at the levels of N_i in crystalline InGaZnO₄, with Ga and Zn ordered in rows", "Capture at the (+5/+4) level of N_i in crystalline InGaZnO₄, with Ga and Zn ordered in rows, alone and with a neighbouring defect", "Capture at the (+5/+4) level of interstitials in crystalline InGaZnO₄, with Ga and Zn ordered in rows", "Capture at the (+5/+4) level of interstitial N, in several hosts"], "method": "Every value is calculated by DFT, and not measured, in our plane-wave PAW DFT code. Each is under its method's name: the screened hybrid HSE06; DD-r²SCAN, which is r²SCAN with a share of 1/ε∞ = 0.247 of unscreened exact exchange; the middle-range hybrid HISS; or plain r²SCAN, whose gap is too narrow. The cell has 168 sites, on r²SCAN's lattice, with one mean-value k-point and smooth cutoffs centred on 510 eV (HSE06 and HISS) and 540 eV (DD-r²SCAN and r²SCAN). Each charge's start came from a search of many sites, shapes and spins in r²SCAN and HSE06. HSE06 relaxed those starts. To find two states that a downhill path joins, one charge's structure is then given the other charge and relaxed. Each method relaxed both states at those spins, and followed each along the line through the minima, with closed shells kept unpolarised. Lower electronic states were searched for at both minima's structures, and not at the other points. The points take a looser SCF tolerance than the default, which moved a test's energy by under 0.2 meV. Where the carrier leaves its orbital on the defect, the difference of the two curves is extended as a straight line. Levels have Kumagai and Oba's correction (Phys. Rev. B 89, 195205), and count from that method's own band edges. The ions beyond the cell are added, as a second vibration that a point charge displaces, to the relaxation energies, Huang–Rhys factors, light, barriers and cross-sections. Cross-sections follow Alkauskas, Yan and Van de Walle (Phys. Rev. B 90, 075202), on each method's anharmonic curves. All take HSE06's electron–phonon coupling with the bands within 26 meV of the edge, uncorrected for the cell's charge, and a point charge's Sommerfeld factor at HSE06's harmonic mean mass. That analysis is by our own code. There is no spin–orbit coupling, dispersion term, vibrational entropy or narrowing of the gap by vibrations.", "lab_check": {"result": "This kind missed most of the marks that were set before it was compared with measurements. Only its levels passed. The figures are HSE06's, mostly for Si, Ge and GaN, and no gate oxide or silicon nitride was checked.", "levels": "Passed in HSE06 and DD-r²SCAN, and missed in the other two. 55 of 57 were found, and missed by 0.13 eV on average (10% of the gap), and by up to 0.67. DD-r²SCAN's missed by 0.13, HISS's by 0.18 and r²SCAN's by 0.28. Differences within a host missed by 0.14 eV, which is 90% of their mean size, though those over 0.2 eV had the right sign in 93% of pairs. The only three in oxides (Ga₂O₃ and ZnO) were all about 0.4 eV too shallow (34 to 71% of their depth). HSE06's gaps of GaN and AlN are 8% too narrow, and the other hybrids' 5 to 16% too wide. Oxides' gaps may be further off.", "relaxation_energies": "Missed. 20 were too large by 0.17 eV on average (53% of the measured mean), as an offset and not a factor, and the other hybrids' were larger still. In GaN about 0.07 eV of that comes from how the measured ones are defined. Changes within a host were good to 28%, and those over 0.1 eV had the right sign in 96% of pairs. Ten phonon energies were 37% too low, largely as they leave out the ions beyond the cell.", "light": "Missed. All 16 energies were too low, by 0.45 eV on average (17%; DD-r²SCAN's missed by 12% and HISS's by 11%) and by up to 1.3 in ZnO, though changes over 0.2 eV within a host all had the right sign. Ten widths in GaN were within 11% on average, but their order was unreliable.", "cross_sections": "Missed badly. 30 of 44 got a value. The 16 that release under three times their relaxation energy were off by a median factor of 10, and by up to 10⁵. The other 14 were off by a median factor of about 6,000, and by up to 10¹⁰ or more, nearly all too low, as were all 7 at attractive centres.", "barriers": "Missed. The cross-sections' own had a value for only 11, which missed by 0.02 eV on average, or as much as their size. Of the 16 classical barriers on the curves, 8 were under 0.1 eV, and the rest were 0.12 to 2.3 eV. So a high barrier or a small cross-section here doesn't show that the real capture is slow."}, "known_error": "A random sample, of 69 levels of 25 defects, was repeated in HSE06 in a cell about twice as large, at one k-point. In gaps over 2 eV the levels moved by 0.3% of the gap on average, the relaxation energies by 1.5% of their mean and the barriers by 5% of theirs. In narrower gaps those were 1.3%, 7% and 27%, the last mostly in a few cases. Cross-sections typically moved under twofold, but at worst by over 10⁵ (in Ge). By the later, fuller set of those repeats, about one in nine distances between the minima, and one in seven Huang–Rhys factors, moved by 10% or more. Searching 26 crossings in all coordinates changed their barriers by about 20% of their mean, and lowered 5 by over 0.1 eV. In a small cell, VASP's HSE06 repeated 172 sums of the two relaxation energies to 0.3% of their mean in the wider gaps, and to 0.5% in the narrower. In one more it ended in another electronic state, and was 55% higher. A barrier that rests on an extended curve is rough. Searching 47 defects again, with three times the random moves, found a state that was over 0.1 eV lower at 5 of their 154 stable charges (3%), all in oxides.", "definitions": "Q is the mass-weighted distance along the straight line from the higher charge's minimum (x = 0) to the lower's (x = 1). A charge's relaxation energy is its energy at the other's structure above its own minimum. Its phonon energy is from the cell's curvature along Q about that minimum, and its Huang–Rhys factor counts the phonons in its relaxation. A barrier on the curves is the least classical energy at which the two states meet, with the carrier at its band's edge. Tunnelling or a crossing off the line can make a real activation energy far lower, and a repulsive centre's field adds to it. Marcus's is (released − λ)²/4λ, for the mean relaxation energy λ, where the two are within twofold. A capture is inverted if it releases more than the final charge's relaxation energy. Light's energies are vertical ones, between the level and that band's edge. They're given where they lie in the gap and both charges keep the carrier on the defect, and don't show that it glows. A width is at half height, for a Gaussian. It takes one vibration along the line for all those in the cell, and so is narrower than they would give wherever soft and stiff ones both take part. A cross-section is for direct capture by many phonons alone, into one final structure, and is the coefficient over √(3kT/m), with the density-of-states mass. It leaves out capture through excited or hydrogen-like states, other vibrations, Auger capture and light, so a real one can be far larger. The carrier is taken to be in its band, though many oxides trap holes by themselves. A host's atom between the sites, with an empty site beside it, has sometimes just swung aside by about 1 Å, with its bonds whole. A small v is a vacancy.", "notes_with_values_in_HSE06_unless_they_name_another_method": ["Some of these results are doubtful; see the notes after them."], "band_gap_eV": {"HSE06": 3.02, "DD-r²SCAN": 4.08, "HISS": 4.04, "r²SCAN": 1.79}, "level_above_valence_band_eV": {"HSE06": 0.27, "DD-r²SCAN": 0.7, "HISS": 0.75, "r²SCAN": -0.69}, "distance_between_the_minima_u½Å": {"HSE06": 3.95, "DD-r²SCAN": 3.93, "HISS": 3.84, "r²SCAN": 5.0}, "longest_move_of_an_atom_Å": {"HSE06": 0.23, "DD-r²SCAN": 0.22, "HISS": 0.22, "r²SCAN": 0.43}, "part_of_each_relaxation_energy_from_ions_beyond_the_cell_eV": 0.26, "states": [{"charge": 5, "net_spin_μB": 0, "structure_in_HSE06": "One N lies between the sites, with 3 O at 1.23 to 1.25 Å. Of the host's other atoms, these have drawn together: Zn–In from 3.54 to 2.97 Å, In–Ga from 3.63 to 3.04 Å and In–O from 3.38 to 2.13 Å. Of the host's other atoms, these have drawn apart: Ga–O from 1.87 to 2.56 Å and O–In from 2.17 to 2.90 Å.", "relaxation_energy_eV": {"HSE06": 1.73, "DD-r²SCAN": 1.86, "HISS": 1.96, "r²SCAN": 1.03}, "phonon_energy_meV": {"HSE06": 30, "DD-r²SCAN": 31, "HISS": 32, "r²SCAN": 23}, "Huang_Rhys_factor": {"HSE06": 53.0, "DD-r²SCAN": 56.0, "HISS": 57.0, "r²SCAN": 38.0}}, {"charge": 4, "net_spin_μB": 1, "structure_in_HSE06": "One N lies between the sites, with 3 O at 1.29 to 1.34 Å. Of the host's other atoms, these have drawn together: In–O from 3.38 to 2.21 Å. Of the host's other atoms, these have drawn apart: O–In from 2.17 to 2.83 Å.", "relaxation_energy_eV": {"HSE06": 1.57, "DD-r²SCAN": 1.66, "HISS": 1.66, "r²SCAN": 1.48}, "phonon_energy_meV": {"HSE06": 31, "DD-r²SCAN": 32, "HISS": 33, "r²SCAN": 24}, "Huang_Rhys_factor": {"HSE06": 46.0, "DD-r²SCAN": 47.0, "HISS": 47.0, "r²SCAN": 54.0}}], "electron_capture": {"reaction": "N_i(+5) + e⁻ → N_i(+4)", "centre": "attractive", "energy_released_eV": {"HSE06": 2.75, "DD-r²SCAN": 3.38, "HISS": 3.3, "r²SCAN": 2.48}, "barrier_rests_on_an_extended_curve_in": "HSE06 and r²SCAN", "barrier_on_the_curves_eV": {"HSE06": "0.4 to 0.6, by where the extension begins", "DD-r²SCAN": "not found, as the level stops moving", "r²SCAN": "0.2 to 0.3, by where the extension begins"}, "Marcus's_barrier_eV": {"HSE06": 0.18, "DD-r²SCAN": 0.37, "HISS": 0.31, "r²SCAN": 0.3}, "emitted_light_eV": {"HSE06": 1.17, "DD-r²SCAN": 1.72, "HISS": 1.63, "r²SCAN": 1.0}, "its_width_at_0_K_eV": {"HSE06": 0.45, "DD-r²SCAN": 0.47, "HISS": 0.48}, "doubts_on_the_cross_section": "An attractive centre often captures much faster through its hydrogen-like states.", "direct_multiphonon_cross_section_at_300_K_cm²": {"HISS": 2.9e-22}, "in_HSE06": {"coupling_eV_per_u½Å": 0.049, "coupling_taken_at": "N_i(+5)", "Sommerfeld_factor_at_300_K": 34.0}}, "hole_capture": {"reaction": "N_i(+4) + h⁺ → N_i(+5)", "centre": "repulsive", "energy_released_eV": {"HSE06": 0.27, "DD-r²SCAN": 0.7, "HISS": 0.75, "r²SCAN": -0.69}, "Marcus's_barrier_eV": {"HSE06": 0.29, "DD-r²SCAN": 0.16, "HISS": 0.16, "r²SCAN": 0.75}, "absorbed_light_that_frees_the_carrier_eV": {"HSE06": 1.85, "DD-r²SCAN": 2.36, "HISS": 2.41, "r²SCAN": 0.79}, "doubts_on_the_cross_section": "The coupling along the line is very weak, as it is where symmetry forbids it, so other vibrations, or a band just past the edge, may carry the capture. A point charge overstates the repulsion of so heavy or weakly screened a carrier.", "direct_multiphonon_cross_section_at_300_K_cm²": {"HSE06": "under 1e-24", "DD-r²SCAN": "under 1e-24", "HISS": "under 1e-24"}, "in_HSE06": {"coupling_eV_per_u½Å": 0.0006, "coupling_taken_at": "N_i(+5)", "Sommerfeld_factor_at_300_K": 5.5e-11}}, "agreement_between_methods": {"the_level_lies": {"in the gap's lower half": "HSE06, DD-r²SCAN and HISS", "outside the gap": "r²SCAN"}, "the_electron's_capture_is": {"inverted": "HSE06, DD-r²SCAN, HISS and r²SCAN"}, "the_hole's_capture_is": {"not inverted": "HSE06, DD-r²SCAN, HISS and r²SCAN"}, "range_of_λ_among_the_hybrids_as_percent_of_its_mean": 9}, "atoms_in_HSE06": {"orbital_that_takes_the_carrier": "By Löwdin's projections at x = 0.5 and one k-point, which can make like atoms differ, it has 37% on N1 (mostly p), 16% on O1 (mostly p), 16% on O2 (mostly p) and 12% on O3 (mostly p), and 1% on the half of the atoms that is furthest from the defect.", "bonds_and_near_distances_that_change_most_Å_from_+5_to_+4": ["Ga1–O3 2.563 → 2.204", "In1–O4 2.825 → 2.591", "In3–O2 2.716 → 2.530", "In2–O1 2.695 → 2.518", "Ga2–O5 2.494 → 2.318", "O1–In1 2.514 → 2.387"], "columns": "atom | place at x = 0, in Å from the defect's middle | move to x = 1, in Å | moments at x = 0 and 1, in μB | Bader charges likewise", "nearest_atoms": ["N1 | 0.00 0.00 0.00 | 0.20 0.10 -0.03 | 0.00 0.43 | 0.98 0.69", "O1 | -0.41 1.00 0.57 | 0.05 0.05 0.06 | 0.00 0.17 | -0.60 -0.73", "O2 | 0.66 -0.86 0.58 | 0.10 -0.02 0.04 | 0.00 0.16 | -0.60 -0.74", "O3 | -0.25 -0.15 -1.22 | -0.14 -0.09 0.04 | 0.00 0.11 | -0.65 -0.78", "Zn1 | 1.43 -1.49 -1.65 | -0.08 0.04 0.06 | 0.00 0.01 | 1.34 1.35", "Zn2 | -0.53 1.97 -1.70 | -0.01 -0.11 0.06 | 0.00 0.01 | 1.34 1.35", "O4 | -2.21 -1.35 0.57 | 0.02 0.02 0.13 | 0.00 0.01 | -1.32 -1.31", "In1 | -0.56 -0.40 2.65 | -0.03 -0.01 -0.14 | 0.00 0.01 | 1.96 1.98", "Ga1 | -2.44 -1.47 -1.28 | 0.16 0.10 0.09 | 0.00 0.02 | 1.96 1.98", "In2 | 1.30 2.60 1.92 | -0.05 -0.04 -0.07 | 0.00 0.01 | 1.97 1.98", "In3 | 2.94 -0.26 1.91 | -0.06 -0.02 -0.07 | 0.00 0.01 | 1.97 1.98", "O5 | 1.05 -3.27 -1.43 | 0.01 -0.01 -0.11 | 0.00 0.00 | -1.32 -1.32", "Ga2 | 1.06 -3.27 -3.92 | 0.00 0.00 0.06 | 0.00 0.00 | 1.98 1.98"]}, "curves_in_HSE06": {"columns": "x | Q in u½Å | the cell's energy in eV above its own minimum, of N_i(+5) | of N_i(+4). Brackets mark a point that the curve leaves out, as one charge's electrons are changing their state there or before it, and a dash one that wasn't obtained.", "points": ["-1.25 | -4.95 | 2.590 | –", "-0.92 | -3.62 | 1.398 | –", "-0.60 | -2.37 | 0.600 | (2.540)", "-0.29 | -1.15 | 0.142 | 1.907", "0.00 | 0.00 | 0.000 | 1.313", "0.25 | 0.99 | 0.103 | 0.824", "0.50 | 1.98 | 0.405 | 0.402", "0.75 | 2.96 | 0.883 | 0.108", "1.00 | 3.95 | (1.465) | 0.000", "1.29 | 5.09 | (2.091) | 0.157", "1.56 | 6.18 | (2.560) | 0.601", "1.86 | 7.35 | – | 1.346", "2.31 | 9.13 | – | (2.179)"]}, "host_crystal": {"primitive_cell_Å": ["6.6346 0.0248 0.0275", "-1.6479 2.8543 0.0000", "1.6985 0.9806 8.6074"], "supercell_matrix": [[-2, -3, 1], [0, 3, -1], [-1, -3, -1]], "nearest_image_Å": 13.2, "means_over_directions_in_r²SCAN": {"optical_permittivity": 4.05, "static_permittivity": 11.9, "mean_longitudinal_optical_phonon_meV": 70}, "masses_of_one_band_and_valley_in_HSE06": {"electron": {"density_of_states": 0.25, "harmonic_mean": 0.25}, "hole": {"density_of_states": 2.1, "harmonic_mean": 1.7}}}, "notes_on_the_results": {"notes_with_values_in_HSE06_unless_they_name_another_method": ["At the other charge's structure N_i(+5) has a lower electronic state than the one whose values are given: by 0.09 eV in HSE06 (net spin 0 μB), 0.09 eV in DD-r²SCAN (net spin 0 μB) and 0.27 eV in r²SCAN (net spin 2 μB).", "N_i(+4) is never the lowest charge (a negative U), by at least 0.16 eV: +5 and +3 are equal at 0.11 eV from the valence band's edge.", "In HSE06, DD-r²SCAN, HISS and r²SCAN the charge correction of N_i(+5) is large or fits poorly, so the level is less sure.", "In HSE06, DD-r²SCAN, HISS and r²SCAN the charge correction of N_i(+4) is large or fits poorly, so the level is less sure.", "In HSE06 and r²SCAN the curves leave out one or more points at or between the minima, from where the energy or slope breaks from their trend, so barriers beyond that are less sure.", "In DD-r²SCAN the level stops moving along the line before it reaches the conduction band. An excited state, which an extended curve may follow, or other motions could still take it there, so this doesn't show that electrons are captured slowly.", "In r²SCAN an atom ended over 0.25 Å from its start, so the values are for another structure than HSE06's.", "In r²SCAN the level lies outside the gap, so one of the two charges would give up its carrier to a band.", "In r²SCAN the range of the electron's barrier includes an extension from a point at which two orbitals seem to mix, which tends to be too high.", "In r²SCAN the relaxation energy of N_i(+5) is from a calculated point that the curves leave out, where the carrier has partly spread. The extended curve passes above it, at 1.41 eV, since the spreading lowers that point and the extension can overshoot."]}, "run_times": ["HSE06 relaxation and search for lower electronic states in our DFT code, 3 runs (169 atoms): 28 to 38 s each on one H200.", "HSE06 in our DFT code: both charges' relaxations, the points of both curves, and the searches for lower electronic states (169 atoms): 241 s on one H200.", "HSE06 relaxation of the perfect supercell, and band edges in the primitive cell, in our DFT code (168 atoms): 20 s on one H200.", "HSE06 electron–phonon couplings with the band edges in our DFT code (169 atoms): 144 s on one H200.", "DD-r²SCAN in our DFT code: both charges' relaxations, the points of both curves, and the searches for lower electronic states (169 atoms): 303 s on one H200.", "DD-r²SCAN relaxation of the perfect supercell, and band edges in the primitive cell, in our DFT code (168 atoms): 27 s on one H200.", "HISS in our DFT code: both charges' relaxations, the points of both curves, and the searches for lower electronic states (169 atoms): 311 s on one H200.", "HISS relaxation of the perfect supercell, and band edges in the primitive cell, in our DFT code (168 atoms): 41 s on one H200.", "r²SCAN in our DFT code: both charges' relaxations, the points of both curves, and the searches for lower electronic states (169 atoms): 877 s on 32 vCPUs (AMD EPYC).", "r²SCAN relaxation of the perfect supercell, and band edges in the primitive cell, in our DFT code (168 atoms): 18 s on 32 vCPUs (AMD EPYC)."]}